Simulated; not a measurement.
{"formula": "AgInF6", "space_group": "R-3", "property": "Bader charges", "method": {"name": "r²SCAN, with Bader's analysis of the density", "program": "our DFT code", "known_error": "In our tests on over 100 crystals, our DFT code's and VASP's mean charges of an element differed by 0.01 e in the median, and by about 0.3 e at most, in perchlorates, where our DFT code's match a calculation with all the electrons."}, "notes": ["A Bader charge is not an oxidation state: in a salt it's usually smaller, and in an alloy it also counts how the atoms share the space.", "Our own script averages the atoms' charges, and gives any maximum of the density on a bond between two like atoms of a non-metal or metalloid to those atoms.", "The remaining notes are on the crystal's structure and ground state.", "r²SCAN can choose the wrong magnetic order, or give one to a crystal that really has none."], "caution": "The crystal's structure or ground state is in some doubt; see the notes after the results.", "structure": {"cell": {"a": 5.139, "c": 14.564}, "sites": [["Ag", "3a", 0, 0, 0], ["In", "3b", 0, 0, 0.5], ["F", "18f", 0.0025, 0.3459, 0.7504]], "relaxed_in": "r²SCAN", "starting_structure": "a calculated one from the Alexandria database"}, "values": {"mean_charges_e": {"Ag": 1.65, "In": 2.23, "F": -0.65}, "mean_basin_volumes_Å3": {"Ag": 12.3, "In": 11.2, "F": 14.6}}, "ground_state": {"method": "r²SCAN", "program": "our DFT code", "energy_above_hull_meV_per_atom": 41, "magnetic_order": "antiferromagnetic"}, "notes_on_the_results": {"notes": ["The remaining notes are on the crystal's structure and ground state.", "Without a U, the gap in r²SCAN of a compound with moments on an open d shell can be several times too narrow."]}, "run_times": {"this_property": ["Our DFT code, r²SCAN single point with Bader charges (16 atoms, 256 k-points, spin-polarised): 21 s on 16 vCPUs (AMD EPYC)."]}}